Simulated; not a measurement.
{"formula": "W2Se3S", "space_group": "P-6m2", "property": "relaxed structure and formation energy", "method": {"name": "r²SCAN+rVV10", "program": "our DFT code", "known_error": "On layered crystals in our tests, it missed measured formation enthalpies by 0.08 eV per atom and volumes by 1.9% on average. Its competing phases and elements may have used one too. Put on one zero, their energies agreed within 0.13 meV per atom in nine of ten, but about one magnetic run in fifty ended in another state."}, "notes": ["The values with spin–orbit coupling rest on a further run, with no atom moved. All the others leave it out. In our tests on six compounds, our DFT code and VASP differed by 0.01 eV per atom on average in the coupling's effect on the formation energy.", "The hull is built from a list of measured and predicted phases of these elements, in the same method. Most of those were relaxed by a learned potential and then loosely by DFT, which in a few left the potential's cell as it was.", "In our tests the cohesive energies of 22 transition metals missed by 0.4 eV per atom on average, and a compound carries its elements' errors in proportion.", "A label such as W1 counts that element's sites, in the structure's order.", "The formation energy is relative to bcc W, trigonal Se and orthorhombic S₈."], "caution": "Some of these results are doubtful; see the notes after them.", "values": {"formation_energy_eV_per_atom": -0.68, "energy_above_hull_meV_per_atom": 10, "cohesive_energy_eV_per_atom": 5.34, "band_gap_eV": 0.61, "gap_is_direct": false, "least_direct_gap_eV": 0.78, "density_g_per_cm3": 8.81, "volume_Å3_per_atom": 19.99, "magnetic_order": "none", "formation_energy_with_spin_orbit_eV_per_atom": -0.655, "band_gap_with_spin_orbit_eV": 0.54, "least_direct_gap_with_spin_orbit_eV": 0.58, "dimensions_of_bonding": 2, "is_polar": false, "nearest_neighbours_Å": {"W–S": 2.43, "W–Se": 2.52}, "neighbours": {"W1 and W3": "6 Se at 2.52 Å and 6 W at 3.27 Å [WSe₆ trigonal prism]", "W2": "6 S at 2.43 Å and 6 W at 3.27 Å [WS₆ trigonal prism]", "Se1, Se2 and Se3": "3 W at 2.52 Å", "S": "3 W at 2.43 Å"}, "lowest_mixture_of_other_formulas": [{"formula": "WSe2", "space_group": "P6_3/mmc", "share_of_atoms": 0.75, "formation_energy_eV_per_atom": -0.614, "structure_is_from": "the Materials Project"}, {"formula": "WS2", "space_group": "P6_3/mmc", "share_of_atoms": 0.25, "formation_energy_eV_per_atom": -0.916, "structure_is_from": "the Materials Project"}], "energy_above_that_mixture_meV_per_atom": 10}, "structure": {"cell": {"a": 3.265, "c": 25.983}, "sites": [["W", "1a", 0, 0, 0], ["W", "1b", 0, 0, 0.5], ["W", "2h", "1/3", "2/3", 0.2543], ["Se", "2g", 0, 0, 0.1897], ["Se", "2g", 0, 0, 0.3188], ["Se", "2h", "1/3", "2/3", 0.0646], ["S", "2h", "1/3", "2/3", 0.441]], "relaxed_in": "r²SCAN+rVV10", "before_relaxation": {"source": "a calculated one from the Alexandria database", "space_group": "P-6m2", "cell": {"a": 3.288, "c": 29.631}, "sites": [["W", "1a", 0, 0, 0], ["W", "1b", 0, 0, 0.5], ["W", "2h", "1/3", "2/3", 0.2485], ["Se", "2g", 0, 0, 0.1913], ["Se", "2g", 0, 0, 0.3058], ["Se", "2h", "1/3", "2/3", 0.0572], ["S", "2h", "1/3", "2/3", 0.448]]}}, "notes_on_the_results": {"notes": ["DFT reaches this structure both by itself and after a learned potential has taken the relaxation's first steps. No distortion of lower symmetry was looked for, except any that an order of spins or orbitals brings, so the crystal may be unstable against one.", "With a gap as narrow as this crystal's, r²SCAN+rVV10 can put the wrong valley lowest, as it does in Ge.", "Through their 6 Se, W1 and W3 each share edges with 6 W. Through its 6 S, W2 shares edges with 6 W.", "The strongest bonds, judged by their lengths, form layers, and the shortest contact between those is Se–S at 3.69 Å.", "Another structure of this formula, one from the Materials Project in space group P3m1, lies 19 meV per atom above the crystal.", "No moments survive from a start with parallel spins.", "The band gap is indirect, from Γ to K. The least direct gap lies at K.", "At its size, the gap in r²SCAN+rVV10 is typically 20 to 40% too narrow, by our tests, and can be under half the real one."]}, "run_times": {"relaxation_and_ground_state": ["The learned potential PET-MAD, first guess at the structure, which DFT may not use (12 atoms): 13 s on 4 vCPUs (Intel Xeon).", "Our DFT code, r²SCAN+rVV10 single point, 3 runs (12 atoms): from 11 s (64 k-points) to 18 s (49 k-points, spin-polarised) on 4 vCPUs (AMD EPYC), summing to 46 s.", "Our DFT code, r²SCAN+rVV10 relaxation, 4 runs (12 atoms): from 7 s (49 k-points, 2 steps) to 22 s (36 k-points, 7 steps) on 4 vCPUs (AMD EPYC), summing to 59 s.", "Our DFT code, r²SCAN+rVV10 relaxation (12 atoms, 288 k-points, 2 steps): 10 s on 16 vCPUs (AMD EPYC).", "Our DFT code, r²SCAN+rVV10 single point with band energies (12 atoms, 200 k-points, bands at 79 k-points): 15 s on 16 vCPUs (AMD EPYC).", "Our DFT code, r²SCAN+rVV10 single point with band energies (12 atoms, 200 k-points, bands at 25 k-points): 24 s on 4 vCPUs (AMD EPYC).", "Our DFT code, r²SCAN+rVV10+SOC single point with band energies (12 atoms, 64 k-points, bands at 9 k-points): 15 s on 16 vCPUs (AMD EPYC).", "Together these used 20 vCPU-minutes."]}}